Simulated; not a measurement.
{"formula": "Er2Co12P7", "space_group": "P-6", "property": "Bader charges", "method": {"name": "r²SCAN, with Bader's analysis of the density", "program": "our DFT code", "known_error": "In our tests on ten compounds of lanthanides with 4f in the core, our DFT code's charge on the lanthanide was 0.03 to 0.08 e higher than VASP's, and no other element's differed by more."}, "notes": ["Sites are numbered by element in the order of the structure's list, and are given only where an element's atoms differ by 0.05 e or more.", "A Bader charge is not an oxidation state: in a salt it's usually smaller, and in an alloy it also counts how the atoms share the space.", "Our own script averages the atoms' charges, and gives any maximum of the density on a bond between two like atoms of a non-metal or metalloid to those atoms.", "Electrons between the atoms, as in an electride, count as an atom's unless the density has a maximum there.", "The remaining notes are on the crystal's structure and ground state.", "Er is calculated as trivalent, with its 4f electrons held in the core, so their moment and levels are left out. Its PAW file is pslibrary's, regenerated with an added f projector that was set by agreement with VASP.", "r²SCAN puts the magnetic metals Cr, Fe and Co too low in energy beside many of their compounds, so one that has been made can seem unstable, most of all where that element is among its competing phases.", "r²SCAN can give a metal moments that are too large, or that the real one lacks, and can choose the wrong order."], "structure": {"cell": {"a": 8.901, "c": 3.573}, "sites": [["Er", "1a", 0, 0, 0], ["Er", "1d", "1/3", "2/3", 0.5], ["Co", "3j", 0.0993, 0.3933, 0], ["Co", "3j", 0.3937, 0.2144, 0], ["Co", "3k", 0.0489, 0.7668, 0.5], ["Co", "3k", 0.5385, 0.1061, 0.5], ["P", "1e", "2/3", "1/3", 0], ["P", "3j", 0.0761, 0.6299, 0], ["P", "3k", 0.2623, 0.0412, 0.5]], "relaxed_in": "r²SCAN", "starting_structure": "a calculated one from the Materials Project"}, "values": {"mean_charges_e": {"Er": 1.64, "Co": 0.12, "P": -0.67}, "charges_of_unlike_sites_e": {"Co1": 0.03, "Co2": 0.05, "Co3": 0.0, "Co4": 0.4, "P1": -0.45, "P2": -0.7, "P3": -0.72}, "mean_basin_volumes_Å3": {"Er": 13.2, "Co": 10.3, "P": 13.6}}, "ground_state": {"method": "r²SCAN", "program": "our DFT code", "energy_above_hull_meV_per_atom": 1, "magnetic_order_without_4f_moments": "ferromagnetic"}, "run_times": {"this_property": ["Our DFT code, r²SCAN single point with Bader charges (21 atoms, 504 k-points, spin-polarised): 2.6 min on 16 vCPUs (AMD EPYC)."]}}